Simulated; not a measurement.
{"formula": "Ba4PdAu3", "space_group": "Pmm2", "property": "relaxed structure and formation energy", "method": {"name": "r²SCAN", "program": "dft", "known_error": "On alloys and other crystals with few anions or none in our tests, it missed measured formation enthalpies by 0.05 eV per atom and volumes by 1.5% on average. Its competing phases and elements may have used any of our builds. Put on one zero, their energies agreed within 0.13 meV per atom in nine of ten, but about one magnetic run in fifty ended in another state."}, "notes": ["A learned potential took the relaxation's first steps, and DFT finished it. No distortion of lower symmetry was looked for, except any that an order of spins or orbitals brings, so the crystal may be unstable against one.", "The values with spin–orbit coupling rest on a further run, with no atom moved. All the others leave it out.", "The hull is built from a list of measured and predicted phases of these elements, in the same method. Most of those were relaxed by a learned potential and then loosely by DFT, which in a few left the potential's cell as it was.", "In our tests the cohesive energies of 22 transition metals missed by 0.4 eV per atom on average, and a compound carries its elements' errors in proportion.", "The states at the Fermi level are averaged over about 0.1 eV.", "A label such as Ba1 counts that element's sites, in the structure's order.", "The formation energy is relative to bcc Ba, fcc Pd (ferromagnetic in r²SCAN, unlike the real metal; the moments lower that metal by about 10 meV per Pd atom) and fcc Au.", "Our list of phases has no other structure of this formula, so none was compared."], "structure": {"cell": {"a": 4.483, "b": 4.85, "c": 12.136}, "sites": [["Ba", "1a", 0, 0, 0], ["Ba", "1b", 0, 0.5, 0.2785], ["Ba", "1c", 0.5, 0, 0.5111], ["Ba", "1d", 0.5, 0.5, 0.7774], ["Pd", "1a", 0, 0, 0.7139], ["Au", "1b", 0, 0.5, 0.5689], ["Au", "1c", 0.5, 0, 0.2198], ["Au", "1d", 0.5, 0.5, 0.0627]], "relaxed_in": "r²SCAN", "before_relaxation": {"source": "a calculated one from the Alexandria database", "space_group": "Pmm2", "cell": {"a": 4.52, "b": 4.913, "c": 12.249}, "sites": [["Ba", "1a", 0, 0, 0], ["Ba", "1b", 0, 0.5, 0.2786], ["Ba", "1c", 0.5, 0, 0.5114], ["Ba", "1d", 0.5, 0.5, 0.7778], ["Pd", "1a", 0, 0, 0.7147], ["Au", "1b", 0, 0.5, 0.5693], ["Au", "1c", 0.5, 0, 0.2214], ["Au", "1d", 0.5, 0.5, 0.0621]]}}, "values": {"formation_energy_eV_per_atom": -0.736, "energy_above_hull_meV_per_atom": 4, "cohesive_energy_eV_per_atom": 3.55, "band_gap_eV": 0.0, "states_at_fermi_level_per_eV_per_atom": 0.69, "unenhanced_sommerfeld_coefficient_mJ_per_K2_per_mol_of_atoms": 1.62, "density_g_per_cm3": 7.85, "volume_Å3_per_atom": 32.98, "magnetic_order": "none", "formation_energy_with_spin_orbit_eV_per_atom": -0.729, "band_gap_with_spin_orbit_eV": 0.0, "states_at_fermi_level_with_spin_orbit_per_eV_per_atom": 0.67, "dimensions_of_bonding": 3, "is_polar": true, "nearest_neighbours_Å": {"Pd–Au": 3.0, "Au–Au": 3.09, "Ba–Pd": 3.33, "Ba–Au": 3.38}, "neighbours": {"Ba1": "6 Au (4 at 3.39 and 2 at 3.48 Å), 1 Pd at 3.47 Å and 6 Ba (2 at 4.16 and 4 at 4.27 Å)", "Ba2": "7 Au (4 at 3.38, 2 at 3.45 and 1 at 3.52 Å) and 6 Ba (2 at 4.16 and 4 at 4.34 Å)", "Ba3": "2 Pd at 3.33 Å, 5 Au (4 at 3.38 and 1 at 3.54 Å) and 6 Ba (2 at 4.04 and 4 at 4.34 Å)", "Ba4": "3 Au (2 at 3.38 and 1 at 3.46 Å), 4 Pd at 3.39 Å and 6 Ba (2 at 4.04 and 4 at 4.27 Å)", "Pd": "2 Au at 3.00 Å (108° apart) and 7 Ba (2 at 3.33, 4 at 3.39 and 1 at 3.47 Å)", "Au1": "2 Pd at 3.00 Å (108° apart) and 7 Ba (6 at 3.38 and 1 at 3.52 Å)", "Au2 and Au3": "2 Au at 3.09 Å and 7 Ba at 3.38 to 3.54 Å"}, "lowest_mixture_of_other_formulas": [{"formula": "BaAu", "space_group": "Pnma", "share_of_atoms": 0.5, "formation_energy_eV_per_atom": -0.789, "structure_is_from": "the Materials Project"}, {"formula": "Ba2PdAu", "space_group": "P2_1/m", "share_of_atoms": 0.5, "formation_energy_eV_per_atom": -0.693, "structure_is_from": "OQMD"}], "energy_above_that_mixture_meV_per_atom": 4}, "notes_on_the_results": {"notes": ["The relaxed crystal is itself among the listed phases, one from Alexandria.", "No lower state came from starting with parallel or opposed spins."]}, "run_times": {"relaxation_and_ground_state": ["The learned potential PET-MAD, first guess at the structure, which DFT may not use (8 atoms): 11 s on 4 vCPUs (Intel Xeon).", "r²SCAN single point, 10 runs (8 atoms): from 9 s (120 k-points, light settings) to 38 s (336 k-points) on 4 vCPUs (AMD EPYC), summing to 4.1 min.", "r²SCAN single point, 2 runs (16 atoms, spin-polarised, light settings): 19 s (60 k-points) and 31 s (72 k-points) on 16 vCPUs (AMD EPYC).", "r²SCAN relaxation (8 atoms, 168 k-points, 5 steps): 15 s on 16 vCPUs (AMD EPYC).", "r²SCAN single point with band energies (8 atoms, 160 k-points, bands at 177 k-points): 18 s on 16 vCPUs (AMD EPYC).", "r²SCAN single point with density of states (8 atoms, 72 k-points, 576-point k-mesh for the density of states): 39 s on 4 vCPUs (AMD EPYC).", "r²SCAN+SOC single point with density of states (8 atoms, 72 k-points, 576-point k-mesh for the density of states): 45 s on 16 vCPUs (AMD EPYC).", "Together these used 54 vCPU-minutes."]}}